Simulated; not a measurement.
{"formula": "NaGaSiS4", "space_group": "Cmcm", "property": "effective masses", "method": {"name": "r²SCAN without spin–orbit coupling or phonons, as the bare bands' conductivity masses, averaged over each edge's carriers at 300 K", "program": "The DFT code and BoltzTraP2 26.3.1", "known_error": "In our tests against HSE06 with spin–orbit coupling, r²SCAN's mean masses were 8% off for the electrons of 12 semiconductors and 13% off for the holes of nine, which were mostly too light."}, "notes": ["A carrier's mass is the harmonic mean over directions.", "The distance to the next band is the least at one k-point, among the states within 0.1 eV of the edge.", "Values are capped at 50 mₑ. A heavier mass is only rough, and the interpolation's noise can make it far too light.", "Coordinates of k are in the reciprocal axes of the conventional cell.", "The remaining notes are on the crystal's structure and ground state.", "The gap in r²SCAN is typically 20 to 30% too narrow, by our tests."], "structure": {"cell": {"a": 7.732, "b": 11.374, "c": 7.089}, "sites": [["Na", "4a", 0, 0, 0], ["Ga", "4c", 0, 0.3692, 0.25], ["Si", "4c", 0, 0.6325, 0.25], ["S", "8f", 0, 0.2523, 0.5124], ["S", "8g", 0.2112, 0.5111, 0.25]], "relaxed_in": "r²SCAN", "starting_structure": "a calculated one from the Alexandria database"}, "values": {"electron_mass_mₑ": 0.37, "electron_masses_by_direction_mₑ": {"along c": 0.16, "along a": 1.1, "along b": 1.2}, "electron_density_of_states_mass_mₑ": 0.56, "effective_density_of_conduction_states_at_300_K_per_cm3": 1e+19, "conduction_bottom_at": "Γ", "distance_to_the_next_conduction_band_eV": 0.37, "hole_mass_mₑ": 1.4, "hole_masses_by_direction_mₑ": {"along c": 0.48, "along a": 20, "along b": "over 50"}, "hole_density_of_states_mass_mₑ": 4.2, "effective_density_of_valence_states_at_300_K_per_cm3": 2.2e+20, "valence_top_at": "zone-boundary point k = (0, 1, 0)", "distance_to_the_next_valence_band_eV": 0.28}, "ground_state": {"method": "r²SCAN", "program": "dft", "energy_above_hull_meV_per_atom": 40, "magnetic_order": "none"}, "notes_on_the_results": {"notes": ["Holes, whose edge lies at the zone-boundary point k = (0, 1, 0): 0.48 mₑ along c, 19.6 along a and 54 along b, with a harmonic mean of 1.40. Their density-of-states mass, with all bands and valleys, is 4.19 mₑ. At the edge's own wavevector, the next band lies 0.56 eV lower. Among the states within 0.1 eV of the edge, that vertical distance falls to about 0.28 eV."]}, "run_times": {"this_property": ["r²SCAN single point with band energies (14 atoms, 36 k-points, bands at 39 k-points): 20 s on 4 vCPUs (Intel Xeon).", "r²SCAN single point with band energies, 5 runs (14 atoms, 36 k-points): from 13 s (bands at 249 k-points) to 14 s (bands at 167 k-points) on 16 vCPUs (Intel Xeon), summing to 66 s.", "BoltzTraP2, band interpolation and Boltzmann transport (14 atoms, 5 bands, 674 irreducible k-points): 16 s on 4 vCPUs (AMD EPYC).", "Together these used 20 vCPU-minutes."]}}